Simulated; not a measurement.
{"formula": "C15H18O3", "space_group": "C2", "property": "Bader charges", "method": {"name": "r²SCAN+rVV10, with Bader's analysis of the density", "program": "our DFT code", "known_error": "In our tests on over 100 crystals, our DFT code's and VASP's mean charges of an element differed by 0.01 e in the median, and by about 0.3 e at most, in perchlorates, where our DFT code's match a calculation with all the electrons."}, "notes": ["Sites are numbered by element in the order of the structure's list, and are given only where an element's atoms differ by 0.05 e or more.", "A Bader charge is not an oxidation state: in a salt it's usually smaller, and in an alloy it also counts how the atoms share the space.", "Our own script averages the atoms' charges, and gives any maximum of the density on a bond between two like atoms of a non-metal or metalloid to those atoms.", "The remaining notes are on the crystal's structure and ground state.", "In a crystal of molecules, the gap in r²SCAN+rVV10 was typically 35 to 45% narrower than by G₀W₀ in our tests."], "structure": {"cell": {"a": 15.551, "b": 7.185, "c": 10.956, "beta": 103.61}, "sites": [["C", "4c", 0.0286, 0, 0.1848], ["C", "4c", 0.0396, 0.7676, 0.3582], ["C", "4c", 0.0563, 0.8027, 0.2265], ["C", "4c", 0.1209, 0.3537, 0.005], ["C", "4c", 0.1272, 0.8023, 0.445], ["C", "4c", 0.1329, 0.3916, 0.7271], ["C", "4c", 0.1425, 0.3663, 0.5956], ["C", "4c", 0.1573, 0.7692, 0.2473], ["C", "4c", 0.1926, 0.3254, 0.961], ["C", "4c", 0.1942, 0.808, 0.3862], ["C", "4c", 0.1981, 0.3306, 0.406], ["C", "4c", 0.2023, 0.2997, 0.8293], ["C", "4c", 0.2036, 0.8699, 0.1609], ["C", "4c", 0.2133, 0.3341, 0.547], ["C", "4c", 0.2172, 0.8248, 0.9568], ["H", "4c", 0.0137, 0.8551, 0.6237], ["H", "4c", 0.0187, 0.6227, 0.3645], ["H", "4c", 0.0428, 0.0139, 0.8255], ["H", "4c", 0.0396, 0.7249, 0.9167], ["H", "4c", 0.0441, 0.0334, 0.0953], ["H", "4c", 0.0621, 0.0997, 0.2553], ["H", "4c", 0.0556, 0.365, 0.9432], ["H", "4c", 0.0677, 0.3385, 0.7323], ["H", "4c", 0.0806, 0.387, 0.5261], ["H", "4c", 0.1268, 0.372, 0.1048], ["H", "4c", 0.1356, 0.8153, 0.5455], ["H", "4c", 0.1309, 0.5409, 0.7479], ["H", "4c", 0.129, 0.3598, 0.3615], ["H", "4c", 0.1649, 0.62, 0.2308], ["H", "4c", 0.2024, 0.1493, 0.8103], ["H", "4c", 0.2034, 0.0213, 0.1737], ["H", "4c", 0.2162, 0.1955, 0.3734], ["H", "4c", 0.2389, 0.4345, 0.3737], ["O", "4c", 0.0128, 0.67, 0.1365], ["O", "4c", 0.1578, 0.8352, 0.0292], ["O", "4c", 0.1939, 0.8175, 0.8434]], "relaxed_in": "r²SCAN+rVV10", "starting_structure": "a measured one from the Crystallography Open Database"}, "values": {"mean_charges_e": {"C": 0.15, "H": 0.07, "O": -1.17}, "charges_of_unlike_sites_e": {"C1": -0.04, "C2": 0.01, "C3": 0.57, "C4": -0.04, "C5": -0.07, "C6": 0.02, "C7": -0.06, "C8": 0.04, "C9": -0.07, "C10": -0.06, "C11": -0.01, "C12": 0.03, "C13": 0.39, "C14": -0.01, "C15": 1.59, "H1": 0.02, "H2": 0.02, "H3": 0.03, "H4": 0.6, "H5": 0.02, "H6": 0.02, "H7": 0.1, "H8": 0.01, "H9": 0.01, "H10": 0.08, "H11": 0.06, "H12": 0.07, "H13": 0.0, "H14": 0.03, "H15": 0.05, "H16": 0.05, "H17": 0.03, "H18": 0.03, "O1": -1.16, "O2": -1.12, "O3": -1.24}, "mean_basin_volumes_Å3": {"C": 8.8, "H": 6.2, "O": 15.7}}, "ground_state": {"method": "r²SCAN+rVV10", "program": "our DFT code", "energy_above_hull_meV_per_atom": 182, "magnetic_order": "none"}, "notes_on_the_results": {"notes": ["The basins leave out 2% of the cell, where the density is under 0.001 electrons per bohr³."]}, "run_times": {"this_property": ["Our DFT code, r²SCAN+rVV10 single point with Bader charges (72 atoms, 72 k-points): 51 s on 16 vCPUs (Intel Xeon)."]}}